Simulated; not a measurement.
{"formula": "Ba2SmOsO6", "space_group": "Fm-3m", "property": "electric field gradients and quadrupole couplings", "method": {"name": "r²SCAN", "program": "our DFT code", "known_error": "In our tests on 74 crystals, none a known magnet or with a U, 83 quadrupole couplings lay typically 10% from the measured ones, but small ones can be far off, and in four salts with nearly degenerate d orbitals Fe's Mössbauer splittings were mostly 1.6 to 3 times too large."}, "notes": ["The gradients are for atoms at rest. Vzz is the tensor's principal value of largest size. A coupling is the size of eQVzz/h, for the isotope's tabulated quadrupole moment Q (Stone, IAEA, INDC(NDS)-0833, 2021).", "Spin–orbit coupling is left out, which can move the gradients at and beside Os. In our tests it moved some heavy elements' by next to nothing, and Bi's in Bi₂Se₃ by over half.", "The gradients are those of the magnetic state, whose order, uneven filling of the orbitals or slight distortion can give a site a gradient or an asymmetry that the structure's symmetry forbids. Where it makes a site's atoms differ, the largest is given. An NQR line leaves out the hyperfine field of that order, which would split it.", "Any hyperfine field from the 4f moments of Sm is left out.", "The remaining notes are on the crystal's structure and ground state.", "Sm is calculated as trivalent, with its 4f electrons held in the core, so their moment and levels are left out. Its PAW file is pslibrary's, regenerated with an added f projector that was set by agreement with VASP.", "Sm's empty 4f level may really lie below the conduction band, and narrow the gap.", "The ground state's values with spin–orbit coupling are our DFT code's without it, plus the changes that VASP finds in r²SCAN, since our DFT code can't add it with our PAW files that hold 4f electrons in the core.", "The magnetic orders were compared without spin–orbit coupling, which is strong on Os, and can change which is lowest.", "r²SCAN can choose the wrong magnetic order, or give one to a crystal that really has none."], "caution": "The crystal's structure or ground state is in some doubt; see the notes after the results.", "structure": {"cell": {"a": 8.473}, "sites": [["Ba", "8c", 0.25, 0.25, 0.25], ["Sm", "4a", 0, 0, 0], ["Os", "4b", 0.5, 0.5, 0.5], ["O", "24e", 0.2685, 0, 0]], "relaxed_in": "r²SCAN", "starting_structure": "a calculated one from the Materials Project"}, "values": {"sites": {"Ba": {"Vzz_1e21_V_per_m2": 0.148, "asymmetry": 0.0, "isotope": "137Ba", "quadrupole_coupling_size_MHz": 0.844, "highest_NQR_line_MHz": 0.422}, "Sm": {"Vzz_1e21_V_per_m2": null}, "Os": {"Vzz_1e21_V_per_m2": null}, "O": {"Vzz_1e21_V_per_m2": 4.41, "asymmetry": 0.05, "Vzz_axis": "along ⟨100⟩ (towards a neighbouring Os)", "isotope": "17O", "quadrupole_coupling_size_MHz": 2.73, "highest_NQR_line_MHz": 0.819}}}, "ground_state": {"method": "r²SCAN", "program": "our DFT code", "energy_above_hull_meV_per_atom": 0, "magnetic_order_without_4f_moments": "antiferromagnetic"}, "notes_on_the_results": {"notes": ["In 10²¹ V/m², Vzz comes out as −0.37 (asymmetry 0.00) at Sm. That isn't given as a value, since the 4f electrons are frozen as a round shell, which leaves out their own gradient.", "In 10²¹ V/m², Vzz comes out as −0.19 (asymmetry 0.00) at Os. That isn't given as a value, since this run lacks the harder PAW data that we use for that element.", "Among the atoms of O, Vzz lies along 3 different directions.", "By Löwdin's projections, O's p orbital along the axis of Vzz holds 1.57 electrons, and the two across it 1.70 each on average. These counts move charge from anions to cations, so they compare only between sites with like neighbours, and to about 0.03 electron. In our tests an imbalance of under 0.2 electron followed the gradient poorly.", "The remaining notes are on the crystal's structure and ground state.", "Without a U, the gap in r²SCAN of a compound with moments on an open d shell can be several times too narrow."]}, "run_times": {"this_property": ["Our DFT code, r²SCAN single point with electric field gradients (20 atoms, 150 k-points, spin-polarised): 18 s on 16 vCPUs (AMD EPYC).", "Our DFT code, r²SCAN single point (20 atoms, 150 k-points, spin-polarised): 22 s on 16 vCPUs (AMD EPYC).", "Together these used 11 vCPU-minutes."]}}